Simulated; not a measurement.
{"formula": "La4SnTe3", "space_group": "I4/mmm", "property": "Bader charges", "method": {"name": "r²SCAN+rVV10, with Bader's analysis of the density", "program": "our DFT code", "known_error": "In our tests on over 100 crystals, our DFT code's and VASP's mean charges of an element differed by 0.01 e in the median, and by about 0.3 e at most, in perchlorates, where our DFT code's match a calculation with all the electrons."}, "notes": ["A Bader charge is not an oxidation state: in a salt it's usually smaller, and in an alloy it also counts how the atoms share the space.", "Our own script averages the atoms' charges, and gives any maximum of the density on a bond between two like atoms of a non-metal or metalloid to those atoms.", "Electrons between the atoms, as in an electride, count as an atom's unless the density has a maximum there.", "The values leave out spin–orbit coupling."], "structure": {"cell": {"a": 6.491, "c": 12.998}, "sites": [["La", "4c", 0, 0.5, 0], ["La", "4e", 0, 0, 0.2458], ["Sn", "2a", 0, 0, 0], ["Te", "2b", 0, 0, 0.5], ["Te", "4d", 0, 0.5, 0.25]], "relaxed_in": "r²SCAN+rVV10", "starting_structure": "a calculated one, made by putting other elements into a structure from the Materials Project or the Crystallography Open Database and relaxing it with the learned potential PET-OMat"}, "values": {"mean_charges_e": {"La": 1.51, "Sn": -1.79, "Te": -1.42}, "mean_basin_volumes_Å3": {"La": 24.9, "Sn": 45.3, "Te": 42.9}}, "ground_state": {"method": "r²SCAN+rVV10", "program": "our DFT code", "energy_above_hull_meV_per_atom": 0, "magnetic_order": "none"}, "run_times": {"this_property": ["Our DFT code, r²SCAN+rVV10 single point with Bader charges (8 atoms, 392 k-points): 36 s on 4 vCPUs (AMD EPYC)."]}}